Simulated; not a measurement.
{"formula": "Ti3Se4", "space_group": "C2/m", "property": "dilute substitutional solute", "of": {"solute": "Si"}, "method": {"name": "r²SCAN supercell, relaxed in a fixed cell and corrected for its strain", "program": "dft", "known_error": "In pure non-magnetic metals, plain r²SCAN missed 22 measured heats of solution by 0.13 eV on average and up to 0.5, 32 changes of volume by 0.6 Å³ and up to 3.8, with transition metals' the worst, and 18 bindings with a vacancy by 0.07 eV and up to 0.2, and all three heats at saturation were 0.3 to 0.7 eV too high; no compound was checked; no magnet was checked in this functional."}, "notes": ["One atom of Si took the place of one of Se or Ti in an antiferromagnetic supercell of 70 atoms that repeats every 11.4 Å, and the atoms were relaxed in the fixed cell. Each of four unlike sites was calculated.", "An element's sites are numbered in the order in which the structure lists them.", "The remaining notes are on the crystal's structure and ground state.", "A real form can lie above another if it is made at high pressure or temperature. DFT can also misrank two forms, as r²SCAN puts rutile above anatase, and hcp Co above bcc.", "Without a U, r²SCAN can turn an insulating sulfide or selenide with moments into a metal, as r²SCAN did GaV₄S₈ in our tests, though most such metals had no gap in HSE06 either.", "r²SCAN can give a metal moments that are too large, or that the real one lacks, and can choose the wrong order."], "caution": "The crystal's structure or ground state is in some doubt; see the notes after the results.", "values": {"replaces": "Se", "site": ["Se", "4i", 0.3656, 0, 0.0292], "heat_of_solution_from_its_element_eV": 0.61, "chemical_potential_of_the_replaced_atom_for_that_heat_from_its_element_eV": -1.81, "heat_of_solution_at_saturation_eV": 1.31, "change_of_volume_Å3_per_solute_atom": -4.9}, "structure": {"cell": {"a": 13.638, "b": 3.614, "c": 6.459, "beta": 117.57}, "sites": [["Ti", "2a", 0, 0, 0], ["Ti", "4i", 0.2523, 0, 0.2944], ["Se", "4i", 0.1133, 0, 0.4523], ["Se", "4i", 0.3656, 0, 0.0292]], "relaxed_in": "r²SCAN", "starting_structure": "a calculated one from the Materials Project"}, "ground_state": {"method": "r²SCAN", "program": "dft", "energy_above_hull_meV_per_atom": 10, "magnetic_order": "antiferromagnetic", "kind_of_order_is_decided_in_this_method": false}, "notes_on_the_results": {"notes": ["Its heat of solution on Se2 is 0.61 eV, counted from Si (space group Fd-3m). That is for the growth of the host that favours the solute most, with a chemical potential, counted from the element at 0 K, of −1.81 eV for Se, in equilibrium with solid TiSe (structure by analogy). The heat would be 0.96 eV on Se1, 1.91 eV on Ti2 and 2.10 eV on Ti1, in the growth that favours each. So those differences needn't be site preferences. The Si prefers the site of Se2 to that of Ti2 by 1.84 eV where the host is grown poorest in Se, and the site of Se2 to that of Ti2 by 0.89 eV where it is poorest in Ti. At saturation the heat on Se2 is 1.31 eV, with chemical potentials, counted from the elements at 0 K, of −0.30 eV for Si and −1.40 eV for Se, in equilibrium with solid Ti₂Se₃ from OQMD and solid TiSi from the Materials Project. That heat depends on how stable solid Ti₂Se₃ really is, for which only a predicted structure was used. The higher the heat at saturation, the less dissolves.", "With the Si on Se2, relaxing moves the nearest atoms: 5 Ti by 0.08 to 0.25 Å inwards. The Si ends 0.17 Å off the site, and as nearest neighbours has 5 Ti at 2.51 to 2.71 Å. By the cell's stress and the host's bulk modulus, each atom of Si would shrink the crystal by 4.9 Å³, or 24% of a mean atom's volume. The Si itself has next to no moment. The cell has a net moment of 0.50 μB.", "On Se1 the Si would change the volume by −4.7 Å³, and has 4 Ti at 2.47 to 2.51 Å. On Ti2 it would change the volume by +3.2 Å³, and has 6 Se at 2.42 to 2.81 Å. On Ti1 it would change the volume by +4.1 Å³, and has 6 Se at 2.65 Å and 2 Ti at 3.13 Å.", "No site between the atoms was calculated. Each cell was relaxed again after the Si had been pushed 0.3 Å off its place, so that no symmetry could hold it. That lowered the cell's energy by 0.03 eV for the lone Si on Ti2, and the results above are for that form. A lower form may still have been missed. Zero-point motion and the entropy of vibrations are left out.", "The remaining notes are on the crystal's structure and ground state.", "The crystal lies 10 meV per atom above another structure of this formula, one from the Materials Project in space group P6_3/m.", "The magnetic order is undecided, since the lowest states are too close to rank with confidence."]}, "run_times": {"this_property": ["Choice of a supercell: 2 s on 16 vCPUs (AMD EPYC).", "r²SCAN single point (14 atoms, 625 k-points, spin-polarised): 43 s on 16 vCPUs (AMD EPYC).", "r²SCAN single point, 11 runs (spin-polarised): from 35 s (14 atoms, 625 k-points) to 27 min (70 atoms, 5×5×5 k-mesh) on 16 vCPUs (AMD EPYC), summing to 2.1 h.", "r²SCAN single point (70 atoms, 5×5×5 k-mesh, spin-polarised): 8.7 min on 32 vCPUs (AMD EPYC).", "r²SCAN relaxation in a fixed cell, 13 runs (70 atoms, 18 k-points, spin-polarised): from 1.8 min (4 steps) to 22 min (10 steps) on 16 vCPUs (AMD EPYC), summing to 94 min.", "Together these used 64 vCPU-hours.", "Its runs, timed or not, include those on the perfect crystal, but not any shared ones behind its elements' energies and its competing phases."]}}